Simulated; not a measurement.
{"formula": "Zr12InAl3", "space_group": "P4/mmm", "property": "plasma frequency and Fermi velocity", "method": {"name": "r²SCAN", "program": "The DFT code and BoltzTraP2 26.3.1", "known_error": "In our tests on 28 metals, its plasma frequencies missed the measured ones by 13% in the median and were mostly too high, most of all in the magnets Fe and FeSn, at 1.7 and 2.6 times the measured."}, "notes": ["BoltzTraP2 interpolated the bands from 2673 irreducible k-points. The sums over the Fermi surface are at 300 K, without spin–orbit coupling. The plasma frequency is Drude's, unscreened. All electrons are taken to have one mean free path λ, which isn't calculated. Correlations that make electrons heavier are left out."], "structure": {"cell": {"a": 4.401, "c": 17.59}, "sites": [["Zr", "1a", 0, 0, 0], ["Zr", "1b", 0, 0, 0.5], ["Zr", "2g", 0, 0, 0.2525], ["Zr", "4i", 0, 0.5, 0.1296], ["Zr", "4i", 0, 0.5, 0.3762], ["In", "1c", 0.5, 0.5, 0], ["Al", "1d", 0.5, 0.5, 0.5], ["Al", "2h", 0.5, 0.5, 0.2521]], "relaxed_in": "r²SCAN", "starting_structure": "a calculated one from the Alexandria database"}, "values": {"plasma_frequency_eV": 3.36, "rms_fermi_velocity_1e5_m_per_s": 3.67, "resistivity_times_mean_free_path_1e-16_ohm_m2": 16.5, "lowest_plasma_frequency_eV": 3.24, "highest_plasma_frequency_eV": 3.42, "resistivity_times_mean_free_path_along_best_axis_1e-16_ohm_m2": 15.8, "resistivity_times_mean_free_path_along_worst_axis_1e-16_ohm_m2": 18.2}, "ground_state": {"method": "r²SCAN", "program": "dft", "energy_above_hull_meV_per_atom": 1, "magnetic_order": "none"}, "notes_on_the_results": {"notes": ["The plasma frequency is 3.42 eV in the ab plane and 3.24 along c, with a root mean square of 3.36. On their own k-mesh, these sums have 0.68 states per eV and atom at the Fermi level.", "The resistivity times λ is 15.8 × 10⁻¹⁶ Ω m² in the ab plane and 18.2 along c, with a harmonic mean of 16.5."]}, "run_times": {"this_property": ["r²SCAN single point with band energies, 13 runs (16 atoms, 243 k-points): from 11 s (bands at 40 k-points) to 1.7 min (bands at 320 k-points) on 16 vCPUs, summing to 10 min.", "BoltzTraP2, band interpolation and Boltzmann transport, 6 runs (16 atoms, 13 bands): from 4 s (40 irreducible k-points) to 64 s (2,673 irreducible k-points) on 4 vCPUs (AMD EPYC), summing to 96 s.", "Together these used 2.9 vCPU-hours."]}}